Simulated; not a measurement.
{"formula": "CeGdH2Br4", "space_group": "P-6m2", "property": "band gap", "method": {"name": "HSE06, without phonons or spin–orbit coupling", "program": "dft", "known_error": "We have no test on such magnets, and in our tests on 44 magnetic insulators of 3d metals HSE06 missed the measured gap by 0.7 eV on average."}, "notes": ["HSE06 with spin–orbit coupling isn't set up here for magnets.", "Spin–orbit coupling, which is left out, splits a partly filled f shell, and may change this gap markedly.", "The remaining notes are on the crystal's structure and ground state.", "r²SCAN leaves the 4f electron of trivalent Ce at the Fermi level, which can make an insulator a metal. A partly filled 4f shell has several states in r²SCAN, and a calculation can end in one that is up to 0.1 eV per atom above the lowest.", "r²SCAN+rVV10 can choose the wrong magnetic order, or give one to a crystal that really has none."], "caution": "The crystal's structure or ground state is in some doubt; see the notes after the results.", "structure": {"cell": {"a": 3.947, "c": 13.972}, "sites": [["Ce", "1a", 0, 0, 0], ["Gd", "1b", 0, 0, 0.5], ["H", "1c", "1/3", "2/3", 0], ["H", "1f", "2/3", "1/3", 0.5], ["Br", "2h", "1/3", "2/3", 0.3647], ["Br", "2i", "2/3", "1/3", 0.1413]], "relaxed_in": "r²SCAN+rVV10", "starting_structure": "a calculated one from the Open Quantum Materials Database"}, "values": {"band_gap_eV": 3.87, "gap_type": "direct", "valence_top_at": "A", "conduction_bottom_at": "A", "least_direct_gap_eV": 3.87, "band_gap_with_spin_orbit_eV": null}, "ground_state": {"method": "r²SCAN+rVV10", "program": "dft", "energy_above_hull_meV_per_atom": 7, "band_gap_eV": 0.79, "magnetic_order": "ferrimagnetic", "kind_of_order_is_decided_in_this_method": false}, "notes_on_the_results": {"notes": ["Both edges belong to the minority spin.", "The conduction bands are as low at Γ, to within 0.01 eV.", "The remaining notes are on the crystal's structure and ground state.", "The magnetic order is undecided, since the lowest states are too close to rank with confidence.", "A distortion to a lower symmetry strains the crystal by up to 0.2% and shifts atoms by up to 0.01 Å, which is averaged out in the structure that is given."]}, "run_times": {"this_property": ["HSE06 single point with band energies, with its SCF unconverged, 2 runs (8 atoms, 42 k-points, bands at 6 k-points, spin-polarised): 42 to 69 s each on 16 vCPUs (Intel Xeon).", "PBEsol+U single point, 3 runs (8 atoms, 16 k-points, spin-polarised): 9 to 56 s each on 4 vCPUs, summing to 83 s.", "PBEsol+U search for the lowest filling of the orbitals (8 atoms, 16 k-points, spin-polarised, light settings): 23 s on 4 vCPUs (Intel Xeon).", "HSE06 single point with band energies (8 atoms, 42 k-points, bands at 6 k-points, spin-polarised): 10 min on 16 vCPUs (Intel Xeon).", "Together these used 3.3 vCPU-hours."]}}